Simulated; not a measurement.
{"formula": "LiBaH3", "space_group": "Pm-3m", "property": "band gap", "method": {"name": "HSE06, without phonons or spin–orbit coupling, but for the values that name the coupling", "program": "dft", "known_error": "In our tests on 150 semiconductors to which it gave 1 to 4 eV, HSE06 missed the measured gap by 0.3 eV on average, and was up to about 1 eV too narrow in ionic ones."}, "caution": "The crystal's structure or ground state is in some doubt; see the notes after the results.", "values": {"band_gap_eV": 3.26, "gap_type": "indirect", "valence_top_at": "X", "conduction_bottom_at": "M", "least_direct_gap_eV": 3.65, "least_direct_gap_at": "X", "band_gap_with_spin_orbit_eV": 3.26}, "structure": {"cell": {"a": 3.999}, "sites": [["Li", "1a", 0, 0, 0], ["Ba", "1b", 0.5, 0.5, 0.5], ["H", "3d", 0.5, 0, 0]], "relaxed_in": "r²SCAN", "starting_structure": "a calculated one from the Materials Project"}, "ground_state": {"method": "r²SCAN", "program": "dft", "energy_above_hull_meV_per_atom": 0, "band_gap_eV": 2.89, "magnetic_order": "none"}, "notes_on_the_results": {"notes": ["Spin–orbit coupling doesn't change the gap in r²SCAN on this structure, and so is taken not to change HSE06's.", "The remaining notes are on the crystal's structure and ground state.", "Learned potentials relaxed some other structures of this formula and put them higher, and DFT didn't calculate them, so one may still be lower."]}, "run_times": {"this_property": ["HSE06 single point (5 atoms, 128 k-points): 5 s on 16 vCPUs (AMD EPYC).", "r²SCAN+SOC single point with band energies (5 atoms, 128 k-points, with a search for the band edges over many further k-points): 7 s on 4 vCPUs (AMD EPYC).", "Together these used 1.8 vCPU-minutes.", "Of these, the runs added for a study of the band edges with spin–orbit coupling (methods run: r²SCAN+SOC) used 28 vCPU-seconds.", "A calculation may also rest on runs that weren't added for it."]}}